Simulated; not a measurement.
{"formula": "NiTeSe", "space_group": "P3m1", "property": "optical response and colour of a metal", "method": {"name": "r²SCAN+rVV10", "program": "dft", "known_error": "In our tests on 21 metals, its reflectance near 633 nm missed the measured one by 4 percentage points in the median, but by 19 to 28 in copper, TiN and AuAl₂, and in an earlier test by 38 in VN."}, "notes": ["The spectrum is that of independent particles, without local fields or spin–orbit coupling. The free electrons' damping isn't calculated, but taken as 0.1 eV. The transitions between bands are smeared by 0.1 eV, and their lifetimes, which would smooth peaks and dips, are left out.", "A reflectance is a flat surface's at normal incidence, and the colour is that of its mirror reflection in daylight. They and ε are means over polarisations. The film is free-standing and has that mean ε, and the sunlight is AM1.5G. The sphere is far smaller than the wavelength, and a value for a range is a mean over photon energy.", "Local fields would change ε most for light polarised perpendicular to its layers.", "The lowest plasmon is taken as the first energy at which ε₁ rises through zero with an ε₂ under 2, or under 5 if that zero is sharp. The strongest peak of energy loss can lie far higher. Over 8 eV ε₁ often grazes zero, so the plasmon can be many eV wide, and another zero could have counted. Its energy hasn't been tested against measurement."], "structure": {"cell": {"a": 3.704, "c": 5.085}, "sites": [["Ni", "1a", 0, 0, 0], ["Te", "1b", "1/3", "2/3", 0.2672], ["Se", "1c", "2/3", "1/3", 0.772]], "relaxed_in": "r²SCAN+rVV10", "starting_structure": "a calculated one from the Materials Project"}, "values": {"unscreened_plasma_energy_of_free_electrons_eV": 4.55, "least_unscreened_plasma_energy_over_polarisations_eV": 4.43, "polarisation_of_plasmon_and_onset": "none, as they are those of the mean ε", "lowest_plasmon_eV": 19.47, "interband_onset_eV": null, "reflectance_percent": {"450 nm": 59, "550 nm": 69, "633 nm": 67, "650 nm": 67}, "permittivity_at_633_nm": {"ε1": -11, "ε2": 27}, "interband_ε2": {"0.5 eV": 57, "0.75 eV": 47, "1 eV": 33, "1.25 eV": 37, "1.5 eV": 35, "2 eV": 25, "3 eV": 8.0, "5 eV": 4.1}, "plasmonic_quality_−ε1/ε2_at_633_nm": 0.43, "colour_CIELAB": {"L*": 86, "a*": -4, "b*": 8, "C*": 9}, "sunlight_absorbed_by_an_opaque_piece_percent": 35, "daylight_through_a_10_nm_film_percent": 22, "width_of_hyperbolic_range_eV": 0.0, "absorption_of_a_small_sphere_in_water_um2_per_um3": {"400 to 700 nm": 20, "700 to 1350 nm": 4.0}, "mean_interband_ε2_from_800_to_2500_nm": 41}, "ground_state": {"method": "r²SCAN+rVV10", "program": "dft", "energy_above_hull_meV_per_atom": 7, "magnetic_order": "none"}, "notes_on_the_results": {"notes": ["The free electrons' plasma energy is 4.55 eV (4.6 across c and 4.4 along c). The mean ε₁ first rises through zero at 1.11 eV, but with an ε₂ of 34 that is too damped to count as a plasmon. The lowest zero that is sharp, or has little loss, is the plasmon at 19.47 eV.", "Up to 8 eV, the mean ε₂ of the transitions between bands has local peaks of 60 at 0.6 eV, 10 at 3.4 eV and 5.8 at 7.2 eV. It is already over 1 at 0.3 eV, the lowest energy that is looked at, so no onset is given. A clear window, in which it stays under 1 just above the plasmon, is looked for only where the plasmon lies under 5 eV.", "At 633 nm, depending on the polarisation, it reflects 69% across c and 64% along c, a contrast of 5 points.", "The absorption of a small sphere of it in water has no strong, clear peak between 0.5 and 5 eV, but rises to 95 μm² per μm³ by 5 eV. The sphere's plasmon needs ε₁ near −3.5 and a small ε₂.", "From 5.12 eV to 6.25 eV, ε₁ is negative for one polarisation and positive for another, and that is the widest of several such stretches. But to count as hyperbolic it has to be larger in size than ε₂ in both, and no such range is 0.05 eV wide. Within that stretch it comes nearest at 5.44 eV, where ε is 1.7 + 3.9i across c and −2.8 + 3.8i along c."]}, "run_times": {"this_property": ["r²SCAN+rVV10 single point with independent-particle optics (3 atoms, 1,152 k-points, 51 bands, k·p interpolation between the k-points): 44 s on 4 vCPUs (AMD EPYC)."]}}